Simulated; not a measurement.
{"formula": "CeAs2O6F2", "space_group": "P-3m1", "property": "effective masses", "method": {"name": "r²SCAN+rVV10 without spin–orbit coupling or phonons, as the bare bands' conductivity masses, averaged over each edge's carriers at 300 K", "program": "The DFT code and BoltzTraP2 26.3.1"}, "notes": ["A carrier's mass is the harmonic mean over directions.", "The distance to the next band is the least at one k-point, among the states within 0.1 eV of the edge.", "A density-of-states mass gives the effective density of states at 300 K, and can lie under the conductivity mass where a band isn't parabolic.", "Values are capped at 50 mₑ. A heavier mass is only rough, and the interpolation's noise can make it far too light.", "The remaining notes are on the crystal's structure and ground state.", "The gap in r²SCAN+rVV10 is typically 20 to 30% too narrow, by our tests."], "caution": "Some of these results are doubtful; see the notes after them.", "structure": {"cell": {"a": 6.018, "c": 5.099}, "sites": [["Ce", "1a", 0, 0, 0], ["As", "2d", "1/3", "2/3", 0.3157], ["O", "6i", 0.1788, 0.8212, 0.2383], ["F", "2d", "1/3", "2/3", 0.6518]], "relaxed_in": "r²SCAN+rVV10", "starting_structure": "a calculated one, made by putting other elements into a structure from the Materials Project or the Crystallography Open Database and relaxing it with the learned potential PET-OMat"}, "values": {"electron_mass_mₑ": "over 50", "electron_masses_by_direction_mₑ": {"in the ab plane": "over 50", "along c": "over 50"}, "electron_density_of_states_mass_mₑ": 41, "effective_density_of_conduction_states_at_300_K_per_cm3": 6.7e+21, "conduction_bottom_at": "A", "distance_to_the_next_conduction_band_eV": 0.08, "hole_mass_mₑ": 2.9, "hole_masses_by_direction_mₑ": {"in the ab plane": 2.4, "along c": 4.9}, "hole_density_of_states_mass_mₑ": 2.8, "effective_density_of_valence_states_at_300_K_per_cm3": 1.2e+20, "valence_top_at": "Γ", "distance_to_the_next_valence_band_eV": 0.31}, "ground_state": {"method": "r²SCAN+rVV10", "program": "dft", "energy_above_hull_meV_per_atom": 60, "magnetic_order": "none"}, "notes_on_the_results": {"notes": ["Electrons, whose edge lies at A: 760 mₑ in the ab plane and 290 along c, with a harmonic mean of 490. Their density-of-states mass, with all bands and valleys, is 41.4 mₑ. At the edge's own wavevector, the next band lies 0.18 eV higher. Among the states within 0.1 eV of the edge, that vertical distance falls to about 0.08 eV.", "The gap of these bands, 1.96 eV, is well under HSE06's with spin–orbit coupling, 3.47, so their edges may be other states than the real ones, or have other shapes.", "The conduction band may be cerium's 4f, which r²SCAN misplaces.", "The remaining notes are on the crystal's structure and ground state.", "The crystal's relaxation moved far from the starting structure."], "on_the_method": {"known_error": "We have no test on bands as narrow as its electrons', whose masses depend strongly on the functional, and whose real carriers often hop as small polarons."}}, "run_times": {"this_property": ["r²SCAN+rVV10 single point with band energies (11 atoms, 80 k-points, bands at 51 k-points): 14 s on 4 vCPUs (Intel Xeon).", "r²SCAN+rVV10 single point with band energies, 3 runs (11 atoms, 80 k-points): from 7 s to 14 s (both of those: bands at 320 k-points) on 16 vCPUs, summing to 29 s.", "BoltzTraP2, band interpolation and Boltzmann transport (11 atoms, 9 bands, 119 irreducible k-points): 5 s on 4 vCPUs (AMD EPYC).", "Together these used 9.0 vCPU-minutes."]}}